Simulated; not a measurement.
{"formula": "CdGa2S4", "space_group": "I-4", "property": "piezoelectric response", "method": {"name": "r²SCAN, from the Berry phases and stresses of strained cells, the Born charges and the vibrations at Γ, at 0 K", "program": "dft", "known_error": "In our tests of r²SCAN on three crystals like wurtzite, d₃₃ was 2 to 20% from the measured one, and a soft crystal's coefficients, or those whose electrons' and atoms' parts largely cancel, can be much further off."}, "notes": ["The coefficients are the independent ones of one domain, in Voigt's notation, with x along a and y in the plane of a and b. e is for a held strain, and d for a free crystal. Both change sign in the inverted crystal.", "The remaining notes are on the crystal's structure and ground state.", "The gap in r²SCAN is typically 20 to 30% too narrow, by our tests."], "caution": "The crystal's structure or ground state is in some doubt; see the notes after the results.", "values": {"largest_longitudinal_e_C_per_m2": 0.26, "largest_longitudinal_d_pC_per_N": 4.2, "largest_shear_d_pC_per_N": 9.3, "size_of_hydrostatic_d_pC_per_N": 0.0, "largest_longitudinal_g_mV_m_per_N": 53.5, "largest_thickness_coupling_k2_percent": 1.0, "largest_shear_thickness_coupling_k2_percent": 2.2, "largest_clamped_film_e31f_C_per_m2": 0.25, "largest_harvesting_figure_GPa": 0.79, "e_C_per_m2": {"e14": 0.2, "e15": -0.08, "e31": -0.05, "e36": 0.24}, "d_pC_per_N": {"d14": 5.9, "d15": -2.4, "d31": -2.0, "d36": 8.4}, "elastic_constants_GPa": {"C11": 63.6, "C12": 28.8, "C13": 37.0, "C33": 60.0, "C44": 34.8, "C66": 30.1, "C16": 2.0}}, "structure": {"cell": {"a": 5.6, "c": 10.198}, "sites": [["Cd", "2a", 0, 0, 0], ["Ga", "2b", 0, 0, 0.5], ["Ga", "2c", 0, 0.5, 0.25], ["S", "8g", 0.2332, 0.2271, 0.6354]], "relaxed_in": "r²SCAN", "starting_structure": "a measured one from the Crystallography Open Database"}, "ground_state": {"method": "r²SCAN", "program": "dft", "energy_above_hull_meV_per_atom": 0, "magnetic_order": "none"}, "notes_on_the_results": {"notes": ["The longitudinal e is largest in size along (x, y, z) = (0.48, 0.66, 0.58), at +0.26 C/m². Of that, −0.60 comes from the electrons with the atoms held, and +0.86 from the atoms' shifts.", "A plate's most nearly longitudinal thickness vibration has a coupling k² of up to 1.0%, with the plate's normal along (x, y, z) = (0.46, 0.70, 0.55). Along it, the static permittivity with the cell held is 8.7, and the stiffness against stretching is 86 GPa. A shear thickness vibration's k² is up to 2.2%, with the normal along (x, y, z) = (−0.13, 0.71, 0.69). Its motion is along (x, y, z) = (0.98, 0.13, 0.11), with an e of 0.23 C/m² in size and a stiffness at zero field of 30.9 GPa. The static permittivity along that normal is 8.7.", "In a film that its substrate holds in the plane, the transverse coefficient e₃₁,f, which is the charge on its faces for a stretch in the plane, is up to 0.25 C/m² in size, with the film's normal along c. With that normal, e₃₁,f is −0.25 C/m² for a stretch along (x, y, z) = (0.78, −0.63, 0.00), against +0.25 for one across that. Of the −0.25, +0.57 comes from the electrons with the atoms held, and −0.82 from the atoms' shifts. The harvesting figure e₃₁,f²/ε is up to 0.79 GPa, with the normal along c, where the film's relative permittivity is 8.8.", "In size, the largest longitudinal d is 4.2 pC/N, along (x, y, z) = (0.45, 0.68, 0.58). The largest voltage coefficient g of a plate with electrodes on its faces, which is d over the free crystal's permittivity, both along its normal, is 53.5 mV m/N, along (x, y, z) = (0.45, 0.69, 0.57). The largest shear coefficient of any cut is 9.3 pC/N in size, with the field along c, and the shear in the plane normal to the field. The crystal isn't polar, so an equal pressure on all sides gives no polarisation.", "The remaining notes are on the crystal's structure and ground state.", "Learned potentials relaxed some other structures of this formula and put them higher, and DFT didn't calculate them, so one may still be lower."]}, "run_times": {"this_property": ["r²SCAN DFPT Γ-point phonons, permittivity and Born charges with their ground state (7 atoms, 5×5×5 k-mesh, further k-points of its own for the field's response): 21 s on 16 vCPUs (AMD EPYC).", "r²SCAN single point with Berry-phase polarisation, 5 runs (7 atoms, 5×5×5 k-mesh): 10 to 27 s each on 4 vCPUs, summing to 92 s.", "Together these used 12 vCPU-minutes."]}}